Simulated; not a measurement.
{"formula": "Rb2PtCl4", "space_group": "P4/mmm", "property": "Bader charges", "method": {"name": "r²SCAN+rVV10, with Bader's analysis of the density", "program": "our DFT code", "known_error": "In our tests on over 100 crystals, our DFT code's and VASP's mean charges of an element differed by 0.01 e in the median, and by about 0.3 e at most, in perchlorates, where our DFT code's match a calculation with all the electrons."}, "notes": ["A Bader charge is not an oxidation state: in a salt it's usually smaller, and in an alloy it also counts how the atoms share the space.", "Our own script averages the atoms' charges, and gives any maximum of the density on a bond between two like atoms of a non-metal or metalloid to those atoms.", "The values leave out spin–orbit coupling.", "The remaining notes are on the crystal's structure and ground state.", "In our tests on compounds of Rh, Ir, Pd, Pt or Au with oxygen or a halogen, the gap in r²SCAN+rVV10 was typically 30 to 50% narrower than HSE06's, which may itself be too wide.", "With spin–orbit coupling a gap in r²SCAN+rVV10 is usually too narrow, so it needn't be nearer the real one than the gap without."], "structure": {"cell": {"a": 7.11, "c": 4.317}, "sites": [["Rb", "2e", 0, 0.5, 0.5], ["Pt", "1a", 0, 0, 0], ["Cl", "4j", 0.2302, 0.2302, 0]], "relaxed_in": "r²SCAN+rVV10", "starting_structure": "a calculated one, made by putting other elements into a structure from the Materials Project or the Crystallography Open Database and relaxing it with the learned potential PET-OMat"}, "values": {"mean_charges_e": {"Rb": 0.86, "Pt": 0.56, "Cl": -0.57}, "mean_basin_volumes_Å3": {"Rb": 26.7, "Pt": 25.0, "Cl": 30.6}}, "ground_state": {"method": "r²SCAN+rVV10", "program": "our DFT code", "energy_above_hull_meV_per_atom": 28, "magnetic_order": "none"}, "notes_on_the_results": {"notes": ["The basins leave out 8% of the cell, where the density is under 0.001 electrons per bohr³."]}, "run_times": {"this_property": ["Our DFT code, r²SCAN+rVV10 single point with Bader charges (7 atoms, 180 k-points): 20 s on 4 vCPUs (Intel Xeon)."]}}